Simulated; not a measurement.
{"property": "core-level binding energies and their shifts (XPS)", "surface": "bare Ru(0001)", "species": "What this step leaves on the surface.", "step": "Ligand's decomposition on a metal, on bare Ru(0001): first OMe is adsorbed alone; and in this step it breaks at its O–C bond", "equation": "OMe* → O* + CH₃*", "notation": "A star marks what is bound to the surface.", "molecules": ["MeOH, methanol"], "structure_from": "r²SCAN+rVV10 in our DFT code relaxed it, after a search with a learned potential. In that functional the step's energy is -1.11 eV, where a negative one is downhill. That doesn't show that the step occurs, and the product may have lower forms.", "series": ["Core levels after a step on several surfaces: first OMe is adsorbed alone; and in this step it breaks at its O–C bond, changing the surface"], "slab": "The slab was cut from the bulk crystal, with 4 atomic layers. The lowest 2 are held at the bulk's places. Here its cell has 64 Ru, C, O and 3 H in all, on 1.01 nm², which makes 0.99 of the added species per nm².", "definition": "A binding energy is the energy that takes one electron out of that atom's core shell, with the other electrons relaxed and the nuclei held, as in the main line of an X-ray photoelectron spectrum (XPS). It counts from the Fermi level. For a shift from a gas, the clean face's work function is added. A shift is this line less the other, so that a positive one is a higher binding energy. Its initial-state part is the change in the depth of the shell's Kohn–Sham level without a hole, and its final-state part is the rest, which is negative where the hole is better screened. Satellites, multiplets and vibrations are left out.", "method": "Plane-wave PAW DFT in VASP 6.6.1, in r²SCAN, RPBE and PBEsol, all on that one structure, with a cutoff of 450 eV, real-space projectors, Gaussian smearing of 0.15 eV, a shifted 3×3 mesh, and the Coulomb kernel cut off across the vacuum. The PAW files are Ru, C, O and H. Each energy is the difference of two self-consistent total energies, with and without the hole (ΔSCF). The hole is spherical and has no spin, and the rest of the core is frozen. The runs have no spin. The electron goes to the Fermi level. Our own classical correction, for a charge and its mirror image with the calculated dipole, takes out the repulsion of the hole's periodic images. Charges are Bader's, from critic2, and count the hole's own. They're only a rough guide to a shift, since a hole makes its atom's basin swell, and the border between two atoms of one element moves easily. So a species' gain of Bader electrons overstates what the hole draws from the slab, most of all where its atom is bonded to the surface. A bond here is a distance within about 0.4 Å of the sum of two covalent radii.", "scale": "The calculation gives only differences, so each functional is made to match one measured line of each element, which no shift depends on: O 1s at 539.9 eV in H2O gas (as given by Ozaki et al., 2016); C 1s at 290.84 eV in CH4 gas (as given by Wang and Chong, 2025); Ru 3d5/2 at 280 eV from the Fermi level in ruthenium (as given by the X-Ray Data Booklet).", "known_errors": "Our lab check was on faces of metals, clean and with atoms or small molecules. r²SCAN missed 19 measured shifts of the substrate's own top atoms by 0.07 eV on average, or 20% of their mean size (RPBE by 0.06 eV and PBEsol by 0.06 eV), and by 0.1 at most, and had the right sign in 15 of the 15 of 0.2 eV or more. It missed 34 binding energies by 0.20 eV on average, or 0.05% (RPBE by 0.26 eV and PBEsol by 0.27 eV), and by 0.7 at most. In a change of those from one species or surface to another it missed by 0.29 eV, or 23% of the changes' mean size. That met our own marks. On the molecules by which we chose the PAW files, r²SCAN's shifts differed on average from those of all-electron PySCF, whose whole core relaxes, by 0.03 eV for O (2%; 8 molecules; 0.05 eV in the final-state part alone), 0.05 eV for C (1%; 10 molecules; 0.03 eV in the final-state part alone) and 0.34 eV for Ru (5%; 3 molecules; 0.07 eV in the final-state part alone). In tests on Al, Cu or Ru, a line moved by 0.02 eV on average and 0.07 at most with the holes twice as far apart, at the same coverage (6 holes, in PBEsol); by 0.01 eV on average and 0.02 at most with a finer k-mesh (6 holes, in PBEsol); by 0.04 eV on average and 0.14 at most with a cutoff of 600 eV and exact projectors (6 holes, in r²SCAN). At the top of a tall species the holes' distance moved one by 0.11 eV. No thicker slab of a metal was tested. No shift of a surface species from a free molecule was checked against measurements, and such a one also has the error of the face's vacuum level. The lines are for this coverage, and include the field of the species in the other cells. In three PBEsol tests outside metals, a quarter of the coverage moved a line by 0.14 to 0.37 eV, or 14 to 27% of the species' change to the vacuum level. A line also depends on its structure: bonds 0.02 Å shorter moved one molecule's Hf 4f by 0.22 eV.", "substrate": {"about": "Its own lines are of a hole in a supercell of 96 atoms of the bulk crystal, at the slab's calculated lattice. The scales' crystals have lattices of their own, so even a pure metal's line can differ a little from the one that sets its scale.", "binding_energy_eV": {"Ru 3d5/2": {"r²SCAN": 279.99, "RPBE": 280.0, "PBEsol": 279.99}}, "clean_face's_work_function_eV": {"r²SCAN": 5.05, "RPBE": 4.87, "PBEsol": 5.17}, "work_function_with_the_species_in_r²SCAN_eV": 4.73}, "lines": [{"line": "O 1s", "atom": "O1", "which_is": "O, bonded to 3 Ru of the surface", "atoms_like_it_with_itself": 1, "bond_lengths_ang": {"surface Ru": [1.98, 1.98, 1.99]}, "height_over_the_clean_face's_outermost_heavy_atom_ang": 1.2, "binding_energy_eV": {"r²SCAN": 530.34, "RPBE": 530.45, "PBEsol": 530.66}, "shifts": [{"from": "free MeOH's O bonded to H and C", "eV": {"r²SCAN": -3.71, "RPBE": -3.77, "PBEsol": -3.34}, "initial-state_part_in_r²SCAN_eV": 2.01, "final-state_part_in_r²SCAN_eV": -5.72}], "in_r²SCAN": {"bader_charge_without_and_with_the_hole_e": [-0.86, -0.65], "species'_gain_of_bader_electrons_with_the_hole": 0.79, "correction_for_the_hole's_images_already_included_eV": 0.0}}, {"line": "C 1s", "atom": "C2", "which_is": "C in CH3, bonded to 3 H, and to 3 Ru of the surface", "atoms_like_it_with_itself": 1, "bond_lengths_ang": {"H": [1.11, 1.11, 1.12], "surface Ru": [2.28, 2.29, 2.29]}, "height_over_the_clean_face's_outermost_heavy_atom_ang": 1.7, "binding_energy_eV": {"r²SCAN": 284.1, "RPBE": 284.19, "PBEsol": 284.23}, "shifts": [{"from": "free MeOH's C bonded to 3 H and O", "eV": {"r²SCAN": -3.35, "RPBE": -3.38, "PBEsol": -3.07}, "initial-state_part_in_r²SCAN_eV": 0.76, "final-state_part_in_r²SCAN_eV": -4.11}], "in_r²SCAN": {"bader_charge_without_and_with_the_hole_e": [-0.4, -1.2], "species'_gain_of_bader_electrons_with_the_hole": 0.68, "correction_for_the_hole's_images_already_included_eV": -0.01}}, {"line": "Ru 3d5/2", "atom": "Ru3", "which_is": "surface Ru bonded to 9 Ru, and to O of the species", "atoms_like_it_with_itself": 3, "bond_lengths_ang": {"Ru": "2.58 to 2.86", "species O": [1.99]}, "height_over_the_clean_face's_outermost_heavy_atom_ang": 0.1, "binding_energy_eV": {"r²SCAN": 279.98, "RPBE": 279.96, "PBEsol": 279.98}, "shifts": [{"from": "the substrate's own line", "eV": {"r²SCAN": -0.01, "RPBE": -0.03, "PBEsol": -0.02}, "initial-state_part_in_r²SCAN_eV": 0.06, "final-state_part_in_r²SCAN_eV": -0.07}], "in_r²SCAN": {"bader_charge_without_and_with_the_hole_e": [0.21, -0.09], "range_of_the_like_atoms'_initial-state_shifts_from_this_one_eV": [-0.04, 0.02], "correction_for_the_hole's_images_already_included_eV": 0.0}}, {"line": "Ru 3d5/2", "atom": "Ru4", "which_is": "surface Ru bonded to 9 Ru, and to C of the species", "atoms_like_it_with_itself": 3, "bond_lengths_ang": {"Ru": "2.59 to 2.75", "species C": [2.28]}, "height_over_the_clean_face's_outermost_heavy_atom_ang": 0.0, "binding_energy_eV": {"r²SCAN": 279.8, "RPBE": 279.81, "PBEsol": 279.83}, "shifts": [{"from": "the substrate's own line", "eV": {"r²SCAN": -0.19, "RPBE": -0.18, "PBEsol": -0.16}, "initial-state_part_in_r²SCAN_eV": -0.15, "final-state_part_in_r²SCAN_eV": -0.04}], "in_r²SCAN": {"bader_charge_without_and_with_the_hole_e": [0.07, -0.21], "range_of_the_like_atoms'_initial-state_shifts_from_this_one_eV": [-0.09, 0.0], "correction_for_the_hole's_images_already_included_eV": 0.0}}], "agreement_of_the_functionals": {"shifts_whose_sign_they_agree_on": 3, "shifts_whose_sign_they_disagree_on": 0, "other_shifts_within_0.1_eV_of_zero_in_one_or_more": 1, "their_mean_span": "0.20 eV, or 11% of the shifts' mean size"}, "clean_face's_top_atoms'_binding_energies_in_r²SCAN_eV": ["Ru bonded to 9 Ru, 0.0 Å deep: 279.65", "Ru bonded to 12 Ru, 2.0 Å deep: 280.16"], "structure": {"about": "In Å, with z along the outward normal. The atoms with lines are numbered, and the rest of the species and the slab's nearest atoms follow.", "cell_ang": [[10.788, 0.0, 0.0], [-5.394, 9.343, 0.0], [0.0, 0.0, 19.0]], "atoms": ["O1 0.00 0.00 0.00", "C2 -4.07 0.79 0.55", "Ru3 -0.01 1.65 -1.10", "Ru4 -5.39 1.53 -1.14", "H -3.18 1.31 0.97", "H -4.95 1.29 1.00", "H -4.05 -0.24 0.98", "Ru -1.41 -0.84 -1.11", "Ru 1.42 -0.82 -1.11", "Ru -2.77 1.57 -1.16", "Ru -4.04 -0.76 -1.14", "Ru 1.33 2.33 -3.20", "Ru -1.34 2.34 -3.21", "Ru -5.41 0.00 -3.22", "Ru 1.33 3.87 -1.17", "Ru -4.07 2.34 -3.22", "Ru -1.34 3.88 -1.17", "Ru -6.75 2.34 -3.23", "Ru -8.06 1.58 -1.18", "Ru -0.02 0.00 -3.26", "Ru -6.80 -0.80 -1.17", "Ru -6.77 3.91 -1.17", "Ru -4.05 3.93 -1.18", "Ru -5.41 6.17 -1.18"]}, "run_times": ["the ground state of a slab in VASP, in PBEsol and then RPBE and then r²SCAN (69 atoms): 1,648 s on 16 vCPUs (AMD EPYC).", "a core hole of a slab in VASP, in PBEsol and then RPBE and then r²SCAN, 4 runs (69 atoms): 1,248 to 1,857 s each on 16 vCPUs (AMD EPYC)."]}